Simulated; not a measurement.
{"formula": "NbRhIrPt", "space_group": "Pmmm", "property": "plasma frequency and Fermi velocity", "method": {"name": "r²SCAN", "program": "The DFT code and BoltzTraP2 26.3.1", "known_error": "In our tests on 28 metals, its plasma frequencies missed the measured ones by 13% in the median and were mostly too high, most of all in the magnets Fe and FeSn, at 1.7 and 2.6 times the measured."}, "notes": ["BoltzTraP2 interpolated the bands from 546 irreducible k-points. The sums over the Fermi surface are at 300 K, without spin–orbit coupling. The plasma frequency is Drude's, unscreened. All electrons are taken to have one mean free path λ, which isn't calculated. Correlations that make electrons heavier are left out."], "structure": {"cell": {"a": 3.842, "b": 3.932, "c": 3.957}, "sites": [["Nb", "1a", 0, 0, 0], ["Rh", "1d", 0.5, 0, 0.5], ["Ir", "1f", 0.5, 0.5, 0], ["Pt", "1g", 0, 0.5, 0.5]], "relaxed_in": "r²SCAN", "starting_structure": "a calculated one from the Alexandria database"}, "values": {"plasma_frequency_eV": 4.92, "rms_fermi_velocity_1e5_m_per_s": 4.57, "resistivity_times_mean_free_path_1e-16_ohm_m2": 10.4, "lowest_plasma_frequency_eV": 4.74, "highest_plasma_frequency_eV": 5.08, "resistivity_times_mean_free_path_along_best_axis_1e-16_ohm_m2": 9.65, "resistivity_times_mean_free_path_along_worst_axis_1e-16_ohm_m2": 11.2}, "ground_state": {"method": "r²SCAN", "program": "dft", "energy_above_hull_meV_per_atom": 30, "magnetic_order": "none"}, "notes_on_the_results": {"notes": ["The plasma frequency is 5.08 eV along c, 4.94 along b and 4.74 along a, with a root mean square of 4.92. On their own k-mesh, these sums have 0.66 states per eV and atom at the Fermi level.", "The resistivity times λ is 9.65 × 10⁻¹⁶ Ω m² along c, 10.3 along b and 11.2 along a, with a harmonic mean of 10.4."]}, "run_times": {"this_property": ["r²SCAN single point with band energies, 3 runs (4 atoms, 686 k-points): from 10 s (bands at 219 k-points) to 12 s (bands at 320 k-points) on 4 vCPUs (AMD EPYC), summing to 33 s.", "BoltzTraP2, band interpolation and Boltzmann transport, 2 runs (4 atoms, 7 bands): 15 s (219 irreducible k-points) and 19 s (546 irreducible k-points) on 4 vCPUs (AMD EPYC).", "Together these used 4.5 vCPU-minutes."]}}